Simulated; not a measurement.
{"property": "core-level binding energies and their shifts (XPS)", "surface": "bare NiSi(010), in the setting Pnma, whose b is the shortest axis", "species": "ClF3 (chlorine trifluoride), after a reaction on the surface. It is split into Cl (bonded to the surface's Si) and 3 × F (bonded to the surface's Si). Within the adsorbate 3 Cl–F bonds opened.", "structure_from": "r²SCAN+rVV10 in our DFT code relaxed it, after a search with a learned potential. That search was for the whole adsorbate and met this product on the way, so other products may lie lower, and the barrier to it wasn't calculated. In that functional it lies at -14.14 eV from the clean slab and the free adsorbate.", "series": ["Core levels of the products of the adsorption of fluorinating gases on bare NiSi(010), in the setting Pnma, whose b is the shortest axis, changing the gas", "Core levels of the products of the adsorption of the compounds MF3 on bare NiSi(010), in the setting Pnma, whose b is the shortest axis, changing the central atom M", "Core levels of the products of the adsorption of ClF3 on bare silicides and aluminides, changing the compound"], "slab": "The slab was cut from the bulk crystal, with 5 atomic layers. The lowest 2 are held at the bulk's places. Here its cell has 40 Ni, 40 Si, Cl and 3 F in all, on 1.13 nm², which makes 0.89 of the added species per nm². This five-layer slab takes a (1×2) distortion of up to 0.5 Å, which is calculated and not a measured one, and an adsorbate can change it. The clean face is metastable, as a rearranged form of a slab of 80 atoms lies about 0.1 eV lower in r²SCAN+rVV10.", "definition": "A binding energy is the energy that takes one electron out of that atom's core shell, with the other electrons relaxed and the nuclei held, as in the main line of an X-ray photoelectron spectrum (XPS). It counts from the Fermi level. For a shift from a gas, the clean face's work function is added. A shift is this line less the other, so that a positive one is a higher binding energy. Its initial-state part is the change in the depth of the shell's Kohn–Sham level without a hole, and its final-state part is the rest, which is negative where the hole is better screened. Satellites, multiplets and vibrations are left out.", "method": "Plane-wave PAW DFT in VASP 6.6.1, in r²SCAN, RPBE and PBEsol, all on that one structure, with a cutoff of 450 eV, real-space projectors, Gaussian smearing of 0.15 eV, a shifted 3×3 mesh, and the Coulomb kernel cut off across the vacuum. The PAW files are Ni, Si_GW, Cl_GW and F. Each energy is the difference of two self-consistent total energies, with and without the hole (ΔSCF). The hole is spherical and has no spin, and the rest of the core is frozen. The runs have no spin. The electron goes to the Fermi level. Our own classical correction, for a charge and its mirror image with the calculated dipole, takes out the repulsion of the hole's periodic images. Charges are Bader's, from critic2, and count the hole's own. They're only a rough guide to a shift, since a hole makes its atom's basin swell, and the border between two atoms of one element moves easily. So a species' gain of Bader electrons overstates what the hole draws from the slab, most of all where its atom is bonded to the surface. A bond here is a distance within about 0.4 Å of the sum of two covalent radii.", "scale": "The calculation gives only differences, so each functional is made to match one measured line of each element, which no shift depends on: Cl 2p3/2 at 207.39 eV in HCl gas (as given by Beach, 1985); F 1s at 694.31 eV in HF gas (as given by Beach, 1985); Si 2p3/2 at 107.1 eV in SiH4 gas (our estimate from the 107.3 eV that Ozaki et al., 2016 give for Si 2p, which we take for the doublet's centre); Ni 2p3/2 at 852.8 eV from the Fermi level in NiAl (as given by Hsu et al., 1988).", "known_errors": "Our lab check was on faces of metals, clean and with atoms or small molecules. r²SCAN missed 19 measured shifts of the substrate's own top atoms by 0.07 eV on average, or 20% of their mean size (RPBE by 0.06 eV and PBEsol by 0.06 eV), and by 0.1 at most, and had the right sign in 15 of the 15 of 0.2 eV or more. It missed 34 binding energies by 0.20 eV on average, or 0.05% (RPBE by 0.26 eV and PBEsol by 0.27 eV), and by 0.7 at most. In a change of those from one species or surface to another it missed by 0.29 eV, or 23% of the changes' mean size. That met our own marks. It had no case like this one, with such a species on this sort of substrate, so these values' errors may be larger. The scale of Ni is set in a metallic crystal, and carries over to other materials less well. On such scales r²SCAN's binding energies of gases were off from measurements by -0.1 to +0.1 eV for Sn, -1.2 to -0.3 eV for Ti, -1.1 to -0.3 eV for Cr, +0.3 to +0.4 eV for Fe and +0.2 to +0.9 eV for Co (at most 0.3%), and no other element was tested. A distance between such a line and another element's has that error too, and shifts between like compounds should be surer. On the molecules by which we chose the PAW files, r²SCAN's shifts differed on average from those of all-electron PySCF, whose whole core relaxes, by 0.09 eV for Cl (3%; 7 molecules; 0.03 eV in the final-state part alone), 0.03 eV for F (3%; 8 molecules; 0.01 eV in the final-state part alone), 0.18 eV for Si (7%; 6 molecules; 0.11 eV in the final-state part alone) and 0.08 eV for Ni (8%; 3 molecules; 0.23 eV in the final-state part alone). In tests on Al, Cu or Ru, a line moved by 0.02 eV on average and 0.07 at most with the holes twice as far apart, at the same coverage (6 holes, in PBEsol); by 0.01 eV on average and 0.02 at most with a finer k-mesh (6 holes, in PBEsol); by 0.04 eV on average and 0.14 at most with a cutoff of 600 eV and exact projectors (6 holes, in r²SCAN). At the top of a tall species the holes' distance moved one by 0.11 eV. No thicker slab of a metal was tested. No shift of a surface species from a free molecule was checked against measurements, and such a one also has the error of the face's vacuum level. The lines are for this coverage, and include the field of the species in the other cells. In three PBEsol tests outside metals, a quarter of the coverage moved a line by 0.14 to 0.37 eV, or 14 to 27% of the species' change to the vacuum level. A line also depends on its structure: bonds 0.02 Å shorter moved one molecule's Hf 4f by 0.22 eV.", "substrate": {"about": "Its own lines are of a hole in a supercell of 96 atoms of the bulk crystal, at the slab's calculated lattice. The scales' crystals have lattices of their own, so even a pure metal's line can differ a little from the one that sets its scale.", "binding_energy_eV": {"Ni 2p3/2": {"r²SCAN": 853.74, "RPBE": 853.68, "PBEsol": 853.66}, "Si 2p3/2": {"r²SCAN": 99.57, "RPBE": 99.68, "PBEsol": 99.77}}, "clean_face's_work_function_eV": {"r²SCAN": 4.72, "RPBE": 4.54, "PBEsol": 4.73}, "work_function_with_the_species_in_r²SCAN_eV": 5.48}, "lines": [{"line": "Cl 2p3/2", "atom": "Cl1", "which_is": "Cl, bonded to Si of the surface", "atoms_like_it_with_itself": 1, "bond_lengths_ang": {"surface Si": [2.06]}, "height_over_the_clean_face's_outermost_heavy_atom_ang": 2.1, "binding_energy_eV": {"r²SCAN": 198.4, "RPBE": 198.43, "PBEsol": 198.42}, "shifts": [{"from": "free ClF3's Cl bonded to 3 F", "eV": {"r²SCAN": -9.67, "RPBE": -9.53, "PBEsol": -9.43}, "initial-state_part_in_r²SCAN_eV": -6.37, "final-state_part_in_r²SCAN_eV": -3.3}], "in_r²SCAN": {"bader_charge_without_and_with_the_hole_e": [-0.72, -0.05], "species'_gain_of_bader_electrons_with_the_hole": 0.38, "correction_for_the_hole's_images_already_included_eV": -0.04}}, {"line": "F 1s", "atom": "F2", "which_is": "F, bonded to Si of the surface", "atoms_like_it_with_itself": 3, "bond_lengths_ang": {"surface Si": [1.6]}, "height_over_the_clean_face's_outermost_heavy_atom_ang": 1.6, "binding_energy_eV": {"r²SCAN": 684.83, "RPBE": 684.79, "PBEsol": 684.85}, "shifts": [{"from": "free ClF3's F bonded to Cl (the mean of 3 such atoms, at 693.16 eV in r²SCAN, which lie from 692.35 to 694.77)", "eV": {"r²SCAN": -3.61, "RPBE": -3.67, "PBEsol": -3.59}, "initial-state_part_in_r²SCAN_eV": -1.57, "final-state_part_in_r²SCAN_eV": -2.04}], "in_r²SCAN": {"bader_charge_without_and_with_the_hole_e": [-0.85, -0.07], "species'_gain_of_bader_electrons_with_the_hole": 0.29, "correction_for_the_hole's_images_already_included_eV": -0.02}}, {"line": "Si 2p3/2", "atom": "Si3", "which_is": "surface Si bonded to 4 Ni and Si, and to Cl of the species", "atoms_like_it_with_itself": 1, "bond_lengths_ang": {"Ni": [2.26, 2.4, 2.42, 2.43], "Si": [2.48], "species Cl": [2.06]}, "height_over_the_clean_face's_outermost_heavy_atom_ang": 0.1, "binding_energy_eV": {"r²SCAN": 99.75, "RPBE": 99.82, "PBEsol": 99.91}, "shifts": [{"from": "the substrate's own line", "eV": {"r²SCAN": 0.19, "RPBE": 0.14, "PBEsol": 0.15}, "initial-state_part_in_r²SCAN_eV": 0.08, "final-state_part_in_r²SCAN_eV": 0.11}], "in_r²SCAN": {"bader_charge_without_and_with_the_hole_e": [0.93, 0.15], "correction_for_the_hole's_images_already_included_eV": 0.0}}, {"line": "Si 2p3/2", "atom": "Si4", "which_is": "surface Si bonded to 4 Ni and Si, and to F of the species", "atoms_like_it_with_itself": 3, "bond_lengths_ang": {"Ni": [2.26, 2.39, 2.42, 2.43], "Si": [2.48], "species F": [1.6]}, "height_over_the_clean_face's_outermost_heavy_atom_ang": 0.1, "binding_energy_eV": {"r²SCAN": 99.95, "RPBE": 100.01, "PBEsol": 100.09}, "shifts": [{"from": "the substrate's own line", "eV": {"r²SCAN": 0.39, "RPBE": 0.33, "PBEsol": 0.32}, "initial-state_part_in_r²SCAN_eV": 0.1, "final-state_part_in_r²SCAN_eV": 0.29}], "in_r²SCAN": {"bader_charge_without_and_with_the_hole_e": [1.08, 0.43], "correction_for_the_hole's_images_already_included_eV": 0.0}}], "agreement_of_the_functionals": {"shifts_whose_sign_they_agree_on": 4, "shifts_whose_sign_they_disagree_on": 0, "their_mean_span": "0.11 eV, or 3% of the shifts' mean size"}, "clean_face's_top_atoms'_binding_energies_in_r²SCAN_eV": ["Si bonded to 4 Ni and Si, 0.0 Å deep: 98.99", "Si bonded to 5 Ni, 0.0 Å deep: 99.49", "Si bonded to 6 Ni and Si, 1.7 Å deep: 99.35"], "structure": {"about": "In Å, with z along the outward normal. The atoms with lines are numbered, and the rest of the species and the slab's nearest atoms follow.", "cell_ang": [[10.179, 0.0, 0.0], [0.0, 11.095, 0.0], [0.0, 0.0, 19.0]], "atoms": ["Cl1 0.00 0.00 0.00", "F2 -2.62 -1.66 -0.50", "Si3 -0.35 0.50 -1.97", "Si4 2.21 -2.20 -1.98", "F 2.60 -1.68 -0.51", "F 5.07 -0.06 -0.51", "Si 4.74 0.49 -1.98", "Si -2.91 -2.19 -1.98", "Ni 0.50 -3.67 -2.14", "Ni -2.05 1.98 -2.14", "Ni 0.63 -1.15 -3.44", "Ni -1.91 -0.54 -3.47", "Ni 3.08 -4.44 -2.28", "Ni 3.18 -0.54 -3.47", "Ni 0.53 2.75 -2.27", "Si 4.08 -2.73 -3.51", "Si 1.53 1.04 -3.50", "Si -1.07 2.93 -3.83", "Si 1.47 -4.64 -3.83", "Ni 5.72 -1.15 -3.48", "Ni 5.58 -3.68 -2.15", "Ni 3.04 1.98 -2.15", "Si -0.31 -0.06 -5.27", "Si 2.23 -1.64 -5.28", "Ni -4.56 2.73 -2.28", "Ni -2.02 -4.43 -2.28", "Si -3.56 1.04 -3.50", "Si -1.01 -2.73 -3.50"]}, "run_times": ["the ground state of a slab in VASP, in PBEsol and then RPBE and then r²SCAN (84 atoms): 1,644 s on 16 vCPUs (AMD EPYC).", "a core hole of a slab in VASP, in PBEsol and then RPBE and then r²SCAN, 4 runs (84 atoms): 1,426 to 1,714 s each on 16 vCPUs (AMD EPYC)."]}